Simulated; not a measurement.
{"material": "HfO2 with Co on 3.12% of the cation sites and compensating vacancies on 1.56% of the O sites, stress-free", "wanted": "its permittivity, stiffness and piezoelectric constants", "series": ["HfO2 with 1 X on cation sites and 1 anion vacancy, in a cell of 32 formula units, stress-free: the element X changes", "HfO2 with n Co on cation sites and n anion vacancies, in a cell of 32 formula units, stress-free: the number n changes", "Fluorite oxides with 1 Co on cation sites and 1 anion vacancy, in a cell of 32 formula units, stress-free: the host changes"], "method": "Plane-wave PAW DFT in our DFT code, at 0 K, in a neutral periodic cell of 32 formula units, Hf31CoO63, with a smooth cutoff centred at 570 eV (510 in HSE06). Structures were searched with the learned potential PET-MAD, and relaxed on the forces of r²SCAN+rVV10. The cations are in one fixed quasi-random arrangement. Vacancies and guest anions are on the lowest sites that a search of each stress-free phase found. The search for the tetragonal phase leans against forms in which Hf and Zr lose their eighth bond, so such a form can lie lower. The cell's edges are relaxed and its angles held, but for the monoclinic one. The moments of Co start high and parallel, and there is no Hubbard U. Values in r²SCAN, PBEsol, LDA and HSE06 are each relaxed again in that functional, on its own lattice. Gaps are between the last filled and the first empty level on four k-points that include Γ, after a search for lower electronic states. Optical permittivities and Born charges are by perturbation theory, on k-points that our DFT code refines. The ions' harmonic response, the stiffness and the Berry phases are by finite differences on the k-point (¼, ¼, ¼), and in HSE06 on those four points.", "definitions": "Permittivities are relative and at fixed strain, stiffnesses are at fixed field, and piezoelectric constants are the proper ones. All are those of one domain, with no part from moving walls, hopping defects or a change of phase. Axes 1, 2 and 3 are x, y and z, which lie along or near each cell's a, b and c. In the polar phase a is the long axis, and c points along the polarisation as counted from the fluorite structure. The tetragonal phase has a cell like the fluorite's, and its fourfold axis is that of its largest shift, which is usually a. d33f is along c, with the plane across it clamped. A mean is a third of the trace. The effective polar frequency is that at which one vibration with all the Born charges' strength would give the ions' part of the permittivity. The shifts are means along axis 3, for a field or a strain along it, and linearity is tested only there. Coordinations are Hoppe's effective ones.", "known_errors": ["Mean errors of r²SCAN+rVV10 against measurements at room temperature, with marks that were set beforehand: monoclinic and polar fluorites' static permittivity, 17% on 4 values (mark 25%); bulk yttria-stabilised zirconia's static permittivity, 21% on 4 values (mark 20%) and 44% on 1 change with doping, which misses; doped tetragonal and cubic films' static permittivity, 41% on 6 values (mark 25%), which misses; yttria-stabilised zirconia's optical permittivity, 9% on 1 value (mark 10%).", "For HfO2 and its alloys alone, the sizes were off by these amounts: static permittivity −31 to +145% (8 values).", "For ZrO2 and its alloys alone, the sizes were off by these amounts: static permittivity −11 to +27% (6 values); optical permittivity +9% (1 value).", "Laboratories differ by up to about half on these permittivities. Stiffnesses, piezoelectric constants, strained films and uncompensated vacancies weren't checked against measurements.", "Against denser k-meshes, in one or two doped cells, the semilocal permittivities, stiffnesses and e33 moved by 0.2% at most, and the shears' e by under 2%, but the one k-point splits tetragonal HfO2's two equal principal values by up to 6%.", "In 16 polar cells VASP, along our DFT code's patterns of shifts, differed on average by 2.9% in the ions' part of ε33, 3.7% in e33 and 0.6% in C33.", "In 3 doped hafnias, the standard deviation between two or three quasi-random arrangements was 0 to 2% in the monoclinic phase's mean static permittivity, 1 to 5% in the polar one's, 18 to 39% in the tetragonal one's and 7 to 43% in e33.", "In 5 doped zirconias, the standard deviation between two or three quasi-random arrangements was 0 to 1% in the monoclinic phase's mean static permittivity, 1 to 10% in the polar one's, 2 to 7% in the tetragonal one's and 3 to 32% in e33."], "doubts": ["Some of these results are doubtful; see the notes after them."], "phases": {"polar orthorhombic (Pca2₁)": {"mean_static_permittivity": {"r²SCAN+rVV10": 20.8, "r²SCAN": 21.5, "PBEsol": 22.2, "LDA": 21.1, "HSE06": 20.6}, "static_permittivity_11_22_33": {"r²SCAN+rVV10": [18.7, 22.1, 21.7], "r²SCAN": [19.1, 22.9, 22.3], "PBEsol": [19.9, 24.0, 22.7], "LDA": [19.1, 22.8, 21.5], "HSE06": [18.3, 21.9, 21.8]}, "mean_optical_permittivity": {"r²SCAN+rVV10": 4.72, "r²SCAN": 4.69, "PBEsol": 5.15, "LDA": 5.19, "HSE06": 4.39}, "e33_C_per_m2": {"r²SCAN+rVV10": -1.28, "r²SCAN": -1.18, "PBEsol": -1.28, "LDA": -1.42, "HSE06": -1.19}, "e31_C_per_m2": {"r²SCAN+rVV10": -1.46, "r²SCAN": -1.74, "PBEsol": -1.52, "LDA": -1.25, "HSE06": -1.77}, "e32_C_per_m2": {"r²SCAN+rVV10": -1.45, "r²SCAN": -1.46, "PBEsol": -1.46, "LDA": -1.43, "HSE06": -1.42}, "e15_C_per_m2": {"r²SCAN+rVV10": -0.23, "r²SCAN": -0.29, "PBEsol": -0.23, "LDA": -0.17, "HSE06": -0.3}, "e24_C_per_m2": {"r²SCAN+rVV10": 0.6, "r²SCAN": 0.58, "PBEsol": 0.64, "LDA": 0.68, "HSE06": 0.5}, "d33_pm_per_V": {"r²SCAN+rVV10": -1.8, "r²SCAN": -1.3, "PBEsol": -1.8, "LDA": -2.4, "HSE06": -1.4}, "d31_pm_per_V": {"r²SCAN+rVV10": -2.4, "r²SCAN": -3.6, "PBEsol": -2.8, "LDA": -1.5, "HSE06": -3.9}, "d32_pm_per_V": {"r²SCAN+rVV10": -2.2, "r²SCAN": -2.0, "PBEsol": -2.3, "LDA": -2.2, "HSE06": -1.8}, "d15_pm_per_V": {"r²SCAN+rVV10": -2.5, "r²SCAN": -3.5, "PBEsol": -2.9, "LDA": -1.9, "HSE06": -3.7}, "d24_pm_per_V": {"r²SCAN+rVV10": 6.6, "r²SCAN": 6.5, "PBEsol": 7.5, "LDA": 7.6, "HSE06": 5.5}, "d33f_pm_per_V": {"r²SCAN+rVV10": -3.21, "r²SCAN": -2.96, "PBEsol": -3.39, "LDA": -3.62, "HSE06": -2.97}, "C11_C22_C33_GPa": {"r²SCAN+rVV10": [392, 401, 400], "r²SCAN": [368, 398, 401], "PBEsol": [367, 379, 380], "LDA": [403, 397, 394], "HSE06": [360, 404, 406]}, "C23_C13_C12_GPa": {"r²SCAN+rVV10": [131, 118, 150], "r²SCAN": [129, 108, 138], "PBEsol": [125, 113, 141], "LDA": [134, 130, 160], "HSE06": [129, 103, 135]}, "C44_C55_C66_GPa": {"r²SCAN+rVV10": [91, 90, 130], "r²SCAN": [90, 84, 125], "PBEsol": [84, 82, 121], "LDA": [89, 91, 131], "HSE06": [92, 82, 124]}, "Hill_bulk_and_shear_moduli_GPa": {"r²SCAN+rVV10": [221, 113], "r²SCAN": [212, 110], "PBEsol": [209, 105], "LDA": [227, 111], "HSE06": [210, 111]}, "gap_eV": {"r²SCAN+rVV10": 2.14, "r²SCAN": 2.2, "PBEsol": 0.79, "LDA": 0.41, "HSE06": 4.5}, "lattice_constants_A": {"r²SCAN+rVV10": [5.223, 5.014, 5.053], "r²SCAN": [5.239, 5.027, 5.069], "PBEsol": [5.221, 5.014, 5.051], "LDA": [5.174, 4.973, 5.006], "HSE06": [5.238, 5.032, 5.072]}, "what_explains_them_in_r²SCAN+rVV10": {"volume_per_cation_site_A3": 33.09, "density_g_per_cm3": 10.351, "by_element": {"Co": {"coordination": 5.6, "bond_A": 2.114, "bader_charge_e": 1.36, "mean_born_charge_e": 2.29, "shift_against_O_pm_per_MV_per_cm": 0.95, "shift_against_O_pm_per_percent_of_strain": -2.18}, "Hf": {"coordination": 6.7, "bond_A": 2.128, "bader_charge_e": 2.73, "mean_born_charge_e": 5.18, "shift_against_O_pm_per_MV_per_cm": 0.69, "shift_against_O_pm_per_percent_of_strain": -0.95}, "O": {"coordination": 3.4, "bond_A": 2.127, "bader_charge_e": -1.36, "mean_born_charge_e": -2.59}}, "largest_shear_stress_that_the_held_shape_leaves_GPa": 0.6, "anions'_mean_polar_shift_A": 0.275, "moment_muB": 3.0, "vacancies'_and_guest_anions'_sites": [{"what": "anion vacancy", "bonded_sites": ["Co", "Hf", "Hf"], "nearest_dopant_A": 2.0}], "effective_polar_frequency_per_cm": 309, "ions'_part_of_the_permittivity_33": {"linear": 17.0, "between fields of ±1 MV/cm": 17.0}, "with_the_ions_clamped": {"e33_C_per_m2": 0.59, "C33_GPa": 447}, "ions'_part_of_e33_C_per_m2": {"linear": -1.87, "between strains of ±0.5%": -1.88}}}, "tetragonal (P4₂/nmc)": {"mean_static_permittivity": {"r²SCAN+rVV10": 77.9, "PBEsol": 107.7, "LDA": 57.2}, "static_permittivity's_principal_values": {"r²SCAN+rVV10": [18.7, 84.1, 130.8], "PBEsol": [20.2, 93.7, 209.1], "LDA": [19.1, 75.8, 76.5]}, "mean_optical_permittivity": {"r²SCAN+rVV10": 4.74, "PBEsol": 5.17, "LDA": 5.24}, "gap_eV": {"r²SCAN+rVV10": 2.42, "PBEsol": 1.15, "LDA": 0.77}, "lattice_constants_A": {"r²SCAN+rVV10": [5.164, 5.053, 5.053], "PBEsol": [5.16, 5.053, 5.053], "LDA": [5.091, 5.004, 5.004]}, "share_of_Hf_and_Zr_with_eight_bonds_of_those_that_vacancies_allow": {"r²SCAN+rVV10": 0.81, "PBEsol": 0.77, "LDA": 1.0}, "no_value": {"r²SCAN+rVV10": "It's unstable against some strain, so nothing that rests on its stiffness is given.", "r²SCAN": "It relaxed to a structure nearer to the polar phase. It ended 0.08 Å rms from the pure polar phase, with 0 atoms over 0.7 Å from its sites, and 6% of the way to the antipolar phase.", "HSE06": "It relaxed to a structure nearer to the polar phase. It ended 0.08 Å rms from the pure polar phase, with 0 atoms over 0.7 Å from its sites, and 6% of the way to another variant of it."}, "what_explains_them_in_r²SCAN+rVV10": {"volume_per_cation_site_A3": 32.97, "density_g_per_cm3": 10.389, "by_element": {"Co": {"coordination": 4.2, "bond_A": 2.044, "bader_charge_e": 1.36, "mean_born_charge_e": 2.29, "shift_against_O_pm_per_MV_per_cm": 17.88}, "Hf": {"coordination": 6.6, "bond_A": 2.132, "bader_charge_e": 2.74, "mean_born_charge_e": 5.23, "shift_against_O_pm_per_MV_per_cm": 15.48}, "O": {"coordination": 3.3, "bond_A": 2.131, "bader_charge_e": -1.37, "mean_born_charge_e": -2.61}}, "largest_shear_stress_that_the_held_shape_leaves_GPa": 0.9, "anions'_mean_tetragonal_shift_along_a_b_c_A": [0.27, 0.02, 0.01], "moment_muB": 3.0, "vacancies'_and_guest_anions'_sites": [{"what": "anion vacancy", "bonded_sites": ["Co", "Hf", "Hf", "Hf"], "nearest_dopant_A": 2.1}], "effective_polar_frequency_per_cm": 145, "ions'_part_of_the_permittivity_33": {"linear": 106.0, "between fields of ±1 MV/cm": 357.1}}}, "monoclinic (P2₁/c)": {"mean_static_permittivity": {"r²SCAN+rVV10": 17.0, "r²SCAN": 17.4, "PBEsol": 18.0, "LDA": 17.3, "HSE06": 16.7}, "static_permittivity's_principal_values": {"r²SCAN+rVV10": [14.1, 17.9, 19.1], "r²SCAN": [14.6, 18.2, 19.5], "PBEsol": [15.0, 18.8, 20.3], "LDA": [14.3, 18.1, 19.5], "HSE06": [14.3, 17.4, 18.6]}, "mean_optical_permittivity": {"r²SCAN+rVV10": 4.57, "r²SCAN": 4.54, "PBEsol": 4.97, "LDA": 5.02, "HSE06": 4.24}, "Hill_bulk_and_shear_moduli_GPa": {"r²SCAN+rVV10": [195, 99]}, "gap_eV": {"r²SCAN+rVV10": 2.23, "r²SCAN": 2.28, "PBEsol": 0.92, "LDA": 0.55, "HSE06": 4.68}, "lattice_constants_A": {"r²SCAN+rVV10": [5.265, 5.096, 5.171], "r²SCAN": [5.294, 5.118, 5.171], "PBEsol": [5.273, 5.101, 5.165], "LDA": [5.219, 5.053, 5.129], "HSE06": [5.301, 5.131, 5.167]}, "what_explains_them_in_r²SCAN+rVV10": {"angles_deg": [90.0, 90.0, 99.4], "volume_per_cation_site_A3": 34.21, "density_g_per_cm3": 10.011, "by_element": {"Co": {"coordination": 5.7, "bond_A": 2.118, "bader_charge_e": 1.36, "mean_born_charge_e": 2.23, "shift_against_O_pm_per_MV_per_cm": 0.62}, "Hf": {"coordination": 6.7, "bond_A": 2.122, "bader_charge_e": 2.72, "mean_born_charge_e": 5.12, "shift_against_O_pm_per_MV_per_cm": 0.49}, "O": {"coordination": 3.4, "bond_A": 2.123, "bader_charge_e": -1.36, "mean_born_charge_e": -2.55}}, "largest_shear_stress_that_the_held_shape_leaves_GPa": 0.5, "moment_muB": 3.0, "vacancies'_and_guest_anions'_sites": [{"what": "anion vacancy", "bonded_sites": ["Co", "Hf", "Hf"], "nearest_dopant_A": 2.1}], "effective_polar_frequency_per_cm": 346, "ions'_part_of_the_permittivity_33": {"linear": 13.2, "between fields of ±1 MV/cm": 13.2}}}}, "changes": {"from": "HfO2, stress-free", "the polar phase's mean static permittivity": {"r²SCAN+rVV10": -0.1, "r²SCAN": -0.1, "PBEsol": -0.1, "LDA": 0.0, "HSE06": -0.2, "methods_agree_on_the_sign": "too close to tell"}, "the polar phase's e33, in C/m²": {"r²SCAN+rVV10": 0.12, "r²SCAN": 0.09, "PBEsol": 0.06, "LDA": 0.05, "HSE06": 0.11, "methods_agree_on_the_sign": "yes"}, "the polar phase's d33 with its plane clamped, in pm/V": {"r²SCAN+rVV10": 0.21, "r²SCAN": 0.14, "PBEsol": 0.03, "LDA": 0.02, "HSE06": 0.14, "methods_agree_on_the_sign": "too close to tell"}, "the tetragonal phase's mean static permittivity": {"r²SCAN+rVV10": -1.7, "PBEsol": 22.3, "LDA": 1.0, "methods_agree_on_the_sign": "no"}, "the monoclinic phase's mean static permittivity": {"r²SCAN+rVV10": -0.3, "r²SCAN": -0.2, "PBEsol": -0.2, "LDA": -0.2, "HSE06": -0.3, "methods_agree_on_the_sign": "too close to tell"}}, "r²SCAN+rVV10_structure_of_the_polar_phase": {"cell_A": [[10.446, 0.0, 0.0], [0.0, 10.029, 0.0], [0.0, 0.0, 10.107]], "fractional_positions": {"Co": "0.9714 0.9746 0.9863", "Hf": "0.9829 0.9912 0.5027; 0.0150 0.7609 0.7536; 0.0151 0.7612 0.2488; 0.9840 0.4878 0.9982; 0.9825 0.4957 0.5039; 0.0153 0.2565 0.7492; 0.0103 0.2662 0.2666; 0.7685 0.9900 0.7514; 0.7721 0.9911 0.2455; 0.7347 0.7593 0.0017; 0.7333 0.7607 0.5001; 0.7664 0.4904 0.7517; 0.7660 0.4936 0.2489; 0.7370 0.2532 0.0014; 0.7324 0.2573 0.5004; 0.4825 0.9894 0.0012; 0.4824 0.9904 0.5005; 0.5168 0.7594 0.7500; 0.5162 0.7610 0.2518; 0.4891 0.4945 0.9986; 0.4834 0.4918 0.4984; 0.5186 0.2582 0.7487; 0.5178 0.2576 0.2500; 0.2629 0.9885 0.7544; 0.2625 0.9897 0.2518; 0.2301 0.7611 0.0018; 0.2323 0.7594 0.5007; 0.2658 0.4954 0.7473; 0.2662 0.4922 0.2457; 0.2511 0.2630 0.9889; 0.2353 0.2587 0.4997", "O": "0.8639 0.8465 0.8702; 0.8821 0.8537 0.6237; 0.8676 0.8571 0.3754; 0.8759 0.8446 0.1263; 0.9356 0.5853 0.8191; 0.8148 0.5903 0.5706; 0.9329 0.5900 0.3207; 0.8148 0.5840 0.0654; 0.8687 0.3507 0.8765; 0.8822 0.3551 0.6259; 0.8659 0.3572 0.3783; 0.8884 0.3528 0.1280; 0.9335 0.0873 0.8099; 0.8141 0.0884 0.5678; 0.9352 0.0912 0.3223; 0.8325 0.0935 0.0726; 0.6157 0.8952 0.8768; 0.6320 0.8954 0.6257; 0.6169 0.8958 0.3757; 0.6313 0.8977 0.1254; 0.6822 0.6588 0.8192; 0.5647 0.6618 0.5670; 0.6831 0.6610 0.3188; 0.5660 0.6619 0.0716; 0.6191 0.3938 0.8746; 0.6329 0.3952 0.6245; 0.6165 0.3952 0.3744; 0.6370 0.3925 0.1243; 0.6827 0.1584 0.8209; 0.5652 0.1603 0.5691; 0.6852 0.1608 0.3176; 0.5669 0.1579 0.0697; 0.3668 0.8546 0.8767; 0.3810 0.8555 0.6269; 0.3668 0.8544 0.3764; 0.3819 0.8554 0.1261; 0.4345 0.5905 0.8180; 0.3160 0.5900 0.5681; 0.4321 0.5885 0.3161; 0.3142 0.5850 0.0655; 0.3725 0.3590 0.8699; 0.3837 0.3548 0.6225; 0.3651 0.3553 0.3712; 0.3897 0.3563 0.1208; 0.4290 0.0939 0.8248; 0.3146 0.0900 0.5720; 0.4319 0.0900 0.3201; 0.3056 0.0901 0.0705; 0.1170 0.8925 0.8774; 0.1312 0.8964 0.6269; 0.1164 0.8948 0.3779; 0.1327 0.8914 0.1291; 0.1830 0.6607 0.8199; 0.0664 0.6618 0.5715; 0.1845 0.6596 0.3202; 0.0696 0.6496 0.0757; 0.1213 0.3948 0.8756; 0.1338 0.3950 0.6246; 0.1161 0.3999 0.3758; 0.1329 0.3599 0.1225; 0.1799 0.1587 0.8264; 0.0655 0.1635 0.5663; 0.1791 0.1603 0.3171"}}, "notes_on_the_results": {"doubts": ["In LDA the polar phase's gap is under 0.6 eV, where a functional's error in the gap can weigh heavily on the responses.", "In PBEsol the tetragonal cell has distorted with the cell's own period, and only 77% of the Hf and Zr that could have eight bonds keep them. That can halve its permittivity. The other methods are in a less distorted form.", "In r²SCAN+rVV10 the tetragonal cell would deform if it were wholly free, so its permittivity is only that of a held cell. The other methods weren't tested for that.", "The tetragonal phase's ions don't respond linearly to fields of ±1 MV/cm in r²SCAN+rVV10, so its linear values may hold only for much smaller ones.", "The methods disagree widely on the tetragonal phase's mean static permittivity: from 57.2 to 107.7.", "In LDA the monoclinic phase's gap is under 0.6 eV, where a functional's error in the gap can weigh heavily on the responses."]}, "run_times": ["one phase's search with PET-MAD, and its r²SCAN+rVV10 relaxations in our DFT code, 6 runs (95 atoms): 1,424 to 2,381 s each on 8 vCPUs (AMD EPYC).", "r²SCAN+rVV10 relaxations and responses to fields and strains, for 3 phases, in our DFT code (95 atoms): 18,596 s on 16 vCPUs (AMD EPYC).", "the phases relaxed again in r²SCAN, in our DFT code, with steps from PET-MAD (95 atoms): 949 s on 8 vCPUs (AMD EPYC).", "r²SCAN relaxations and responses to fields and strains, for 3 phases, in our DFT code (95 atoms): 7,777 s on 16 vCPUs (AMD EPYC).", "the phases relaxed again in PBEsol, in our DFT code, with steps from PET-MAD (95 atoms): 536 s on 8 vCPUs (AMD EPYC).", "PBEsol relaxations and responses to fields and strains, for 3 phases, in our DFT code (95 atoms): 3,490 s on 16 vCPUs (AMD EPYC).", "the phases relaxed again in LDA, in our DFT code, with steps from PET-MAD (95 atoms): 585 s on 8 vCPUs (AMD EPYC).", "LDA relaxations and responses to fields and strains, for 3 phases, in our DFT code (95 atoms): 3,463 s on 16 vCPUs (AMD EPYC).", "HSE06 relaxations and responses to fields and strains, for 3 phases, in our DFT code (95 atoms): 1,763 s on one H200."]}